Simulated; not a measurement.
{"formula": "Sc2FeGe2", "space_group": "C2/m", "property": "surface energy and work function", "of": {"face": "(1 0 0)", "termination": "Ge, with Sc at 0.22 Å and Ge at 1.48 Å beneath it as cut"}, "method": {"name": "r²SCAN on a slab", "program": "dft", "known_error": "In our r²SCAN tests on four faces of Fe and Ni, work functions were 0.25 to 1.0 eV too low, and Fe's mean surface energy matched measurement; other magnets' are untested."}, "notes": ["The slab was started in the crystal's magnetic order, and no other was tried at the face.", "The surface stress is rough: in our test on one face of a metal, it went from 0.8 to 1.9 N/m with the mesh and the thickness.", "The moments are sizes, for each element's outermost atoms, however deep those lie. Each is within a sphere whose radius is about 0.4 of its atom's shortest bond, so a change in that bond at the face changes the value by that alone.", "The cut isn't flat, but goes round some atoms.", "The cut breaks 25.6 Sc–Ge (2.87 to 2.98 Å), 15.3 Sc–Sc (3.30 to 3.57 Å), 5.1 Ge–Ge (2.56 to 2.61 Å) and 5.1 Sc–Fe (3.02 Å) bonds per nm², for the two new faces together.", "The slab is bare and stoichiometric. A learned potential (PET-OMat) chose its cut and starting positions, from which r²SCAN relaxed it. A reconstruction may have been missed, and no other thickness was tried.", "The remaining notes are on the crystal's structure and ground state.", "r²SCAN puts the magnetic metals Cr, Fe and Co too low in energy beside many of their compounds, so one that has been made can seem unstable, most of all where that element is among its competing phases.", "r²SCAN can give a metal moments that are too large, or that the real one lacks, and can choose the wrong order."], "caution": "The crystal's structure or ground state is in some doubt; see the notes after the results.", "values": {"surface_energy_J_per_m2": 1.58, "work_function_eV": 3.81, "tensile_surface_stress_averaged_over_directions_N_per_m": 0.6, "outer_atoms_move_out_from_slab_middle_A": {"Ge": -0.24}, "moment_within_spheres_of_topmost_atoms_μB": {"Fe": 2.4}, "their_moment_within_spheres_in_the_crystal_μB": {"Fe": 2.29}}, "structure": {"cell": {"a": 10.109, "b": 4.048, "c": 9.659, "beta": 117.89}, "sites": [["Sc", "4i", 0.0045, 0, 0.3296], ["Sc", "4i", 0.1838, 0, 0.1058], ["Fe", "4i", 0.2784, 0, 0.6371], ["Ge", "4i", 0.3538, 0, 0.4291], ["Ge", "4i", 0.4802, 0, 0.1217]], "relaxed_in": "r²SCAN", "starting_structure": "a calculated one, made by putting other elements into a structure from the Materials Project or the Crystallography Open Database and relaxing it with the learned potential PET-OMat", "slab": {"atoms": 60, "thickness_A": 13.4, "surface_cell": {"a": 8.1, "b": 9.66, "gamma": 90.2}}}, "ground_state": {"method": "r²SCAN", "program": "dft", "energy_above_hull_meV_per_atom": 38, "magnetic_order": "antiferromagnetic"}, "notes_on_the_results": {"notes": ["The remaining notes are on the crystal's structure and ground state.", "In its magnetic order, a distortion strains the crystal by up to 0.2% and shifts atoms by up to 0.04 Å, which is averaged out in the structure that is given."]}, "run_times": {"this_property": ["The learned potential PET-OMat, first guess at the structure, which DFT may not use (20 atoms): 7 s on 4 vCPUs (AMD EPYC).", "The learned potential PET-OMat, screening and relaxations of candidate slabs, 4 runs: from 52 s (at most 96 atoms, 1 face) to 3.8 min (at most 96 atoms, 12 faces) on 16 vCPUs (AMD EPYC), summing to 7.0 min.", "r²SCAN relaxation in a fixed cell, 3 runs (spin-polarised, cell with vacuum): from 3.4 min (40 atoms, 35 k-points, 6 steps) to 6.1 min (60 atoms, 20 k-points, 6 steps) on 16 vCPUs (Intel Xeon), summing to 14 min.", "r²SCAN single point, 6 runs (spin-polarised): from 2.9 min (20 atoms, 630 k-points) to 7.3 min (60 atoms, 42 k-points, cell with vacuum) on 16 vCPUs (Intel Xeon), summing to 26 min.", "Together these used 13 vCPU-hours.", "These runs were for 3 cuts of its faces together."]}}